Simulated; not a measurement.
{"formula": "Na3PSe4", "space_group": "I-43m", "property": "Bader charges", "method": {"name": "r²SCAN, with Bader's analysis of the density", "program": "our DFT code", "known_error": "In our tests on over 100 crystals, our DFT code's and VASP's mean charges of an element differed by 0.01 e in the median, and by about 0.3 e at most, in perchlorates, where our DFT code's match a calculation with all the electrons."}, "notes": ["A Bader charge is not an oxidation state: in a salt it's usually smaller, and in an alloy it also counts how the atoms share the space.", "Our own script averages the atoms' charges, and gives any maximum of the density on a bond between two like atoms of a non-metal or metalloid to those atoms.", "The remaining notes are on the crystal's structure and ground state.", "The gap in r²SCAN is typically 20 to 30% too narrow, by our tests."], "structure": {"cell": {"a": 7.306}, "sites": [["Na", "6b", 0, 0.5, 0.5], ["P", "2a", 0, 0, 0], ["Se", "8c", 0.1758, 0.1758, 0.1758]], "relaxed_in": "r²SCAN", "starting_structure": "a calculated one from the Materials Project"}, "values": {"mean_charges_e": {"Na": 0.86, "P": 0.51, "Se": -0.77}, "mean_basin_volumes_Å3": {"Na": 10.3, "P": 14.8, "Se": 37.3}}, "ground_state": {"method": "r²SCAN", "program": "our DFT code", "energy_above_hull_meV_per_atom": 0, "magnetic_order": "none"}, "run_times": {"this_property": ["Our DFT code, r²SCAN single point with Bader charges (8 atoms, 6×6×6 k-mesh): 11 s on 4 vCPUs (AMD EPYC)."]}}